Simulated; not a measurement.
{"formula": "Cs2AmCl8", "space_group": "C2/m", "property": "refractive index and optical absorption", "method": {"name": "r²SCAN+rVV10 by independent particles, moved to HSE06's gap, without excitons, local fields, phonons or spin–orbit coupling", "program": "dft", "known_error": "We have no test on magnets, and in our tests on 54 other crystals with direct gaps over 1.2 eV, it missed the refractive index measured below the gap by 3% on average."}, "notes": ["Spin–orbit coupling, which is left out, splits a partly filled f shell, and may change the gap and this spectrum markedly.", "The onsets share the error of HSE06's gap. We have no test on such magnets, and in our tests on four magnetic dioxides of actinides HSE06 missed the measured gap by 0.3 eV on average.", "The remaining notes are on the crystal's structure and ground state.", "Nearly all the compounds of Am from which the hull is built are copies of like elements' compounds, so a missing competing phase is likelier than usual.", "A partly filled 5f shell has several states in r²SCAN, and a calculation can end in one that is up to 0.1 eV per atom above the lowest, with another gap and another ranking of the magnetic orders. In our tests against measurement, r²SCAN bound trivalent americium too weakly, by about 0.8 eV for each Am atom, and tetravalent by 0.4. So it can make americium divalent where it really isn't.", "r²SCAN puts the filled 5f levels of americium too high and the empty ones too low, so the real gap may be much wider than r²SCAN's, as it was by 1.5 to 2 eV in our tests of three dioxides.", "r²SCAN+rVV10 can choose the wrong magnetic order, or give one to a crystal that really has none."], "caution": "The crystal's structure or ground state is in some doubt; see the notes after the results.", "values": {"refractive_index_at_long_wavelengths": 1.81, "electronic_permittivity": 3.27, "refractive_index_at_589_nm": 1.99, "refractive_index_at_589_nm_by_polarisation": {"at 38° from b": 1.85, "at 38° from c": 1.86, "nearly perpendicular to the bc plane": 2.23}, "birefringence_at_long_wavelengths": 0.184, "birefringence_at_589_nm": 0.384, "abbe_number": null, "onset_of_direct_absorption_at_1_per_μm_eV": 2.14, "onset_above_band_gap_eV": 0.03, "onset_of_direct_absorption_at_10_per_μm_eV": 3.34, "direct_absorption_at_589_nm_per_μm": 0, "efficiency_of_an_ideal_solar_cell_0.5_μm_thick_by_direct_absorption_percent": 16.2}, "structure": {"cell": {"a": 12.962, "b": 7.12, "c": 8.825, "beta": 114.09}, "sites": [["Cs", "4i", 0.2677, 0, 0.7367], ["Am", "2a", 0, 0, 0], ["Cl", "4i", 0.1707, 0, 0.3018], ["Cl", "4i", 0.4137, 0, 0.4537], ["Cl", "8j", 0.091, 0.2535, 0.8898]], "relaxed_in": "r²SCAN+rVV10", "starting_structure": "a guess, made by putting other elements into another crystal's structure, with its cell estimated from like compounds, by learned potentials and a fit to DFT's volumes"}, "ground_state": {"method": "r²SCAN+rVV10", "program": "dft", "energy_above_hull_meV_per_atom": 36, "magnetic_order": "antiferromagnetic", "kind_of_order_is_decided_in_this_method": false}, "notes_on_the_results": {"notes": ["Every transition is moved up by 1.18 eV, which makes the least direct gap 2.14 eV, as in HSE06. The band gap in HSE06 is 2.11 eV, and without phonons nothing is absorbed between the two.", "The transition across r²SCAN+rVV10's least direct gap is forbidden or nearly so: its Kane energy 2|p|²/m is under 0.01 eV. The first transition at that point whose mean Kane energy is 1 eV or more lies 1.98 eV higher.", "Some polarisation reaches 1 per μm at 2.14 eV, and at 2.44 eV all of them do, a spread of 0.30 eV. The first polarisation lies at 42° from a and the last at 44° from c, 88° apart. In between, the strongest absorption falls back to 0.02 per μm, at 2.35 eV.", "Up to 9 eV, the mean ε₂, smoothed by 0.1 eV, has 5 peaks, of which the lowest in energy and the most prominent are 0.82 at 2.7 eV, 1.8 at 4.2 eV, 2.7 at 4.9 eV and 2.5 at 7.1 eV.", "The mean index rises by 0.1057 from 656 to 486 nm, for an Abbe number of 9.4, which doesn't count, since the crystal absorbs at or near those wavelengths.", "Sunlight (AM1.5G) offers 12.3 mA/cm² above the band gap of 2.11 eV, of which a film 500 nm thick on a mirror, with no reflection at its front, absorbs 9.8. With only the radiative loss of a perfect absorber with that gap, a film's efficiency would be 16.2%. That is as uncertain as the absorption near the edge.", "The shift exceeds the gap that it corrects, so the strength of the absorption near the edge is uncertain. Where that absorption is strong, the index is uncertain too, even at long wavelengths. In a magnet one shift for all transitions is crude, and those within an ion's own shell, which colour many such crystals, are missing. Local fields, which are strong in a molecule or a molecular ion, would lower the index most along its bonds, and can halve the birefringence. With Am, spin–orbit coupling could lower the edge by anything from almost nothing to about 1.2 eV, and no value from this spectrum is corrected for that. If p, d or f levels of Am form a band edge, spin–orbit coupling mixes them, which can brighten a weak or forbidden transition, though not one that parity forbids, and can shrink the spread between polarisations. r²SCAN+rVV10 misplaces the f levels of Am, so the transitions from or to them are unreliable.", "The remaining notes are on the crystal's structure and ground state.", "The ground state's moments on americium are the spins alone, without the orbital moments that spin–orbit coupling brings. The real moments on americium, and their order, may be quite different, or they may vanish.", "The magnetic order is undecided, since the lowest states are too close to rank with confidence. The spins lie 7.1 Å or more apart and hardly couple, so they would be paramagnetic at all but the lowest temperatures.", "The gap depends on the order: in r²SCAN+rVV10 and on the same k-points, another state, with a net moment of 5.0 μB per formula unit, has a gap that is 0.08 eV narrower."]}, "run_times": {"this_property": ["HSE06 single point with band energies, 2 runs (22 atoms, 12 k-points, bands at 10 k-points, spin-polarised): 14 to 21 min each on 32 vCPUs (Intel Xeon).", "PBEsol+U single point, 2 runs (22 atoms, 4 k-points, spin-polarised): 43 to 68 s each on 4 vCPUs (Intel Xeon).", "PBEsol+U search for the lowest filling of the orbitals (22 atoms, 4 k-points, spin-polarised, light settings): 4.5 min on 4 vCPUs (Intel Xeon).", "r²SCAN+rVV10 single point with independent-particle optics, 2 runs (22 atoms, 64 k-points, spin-polarised): 3.1 min (1 k-point for the optics, 61 empty bands) and 50 min (151 empty bands, k·p interpolation between the k-points) on 16 vCPUs (Intel Xeon).", "Together these used 34 vCPU-hours."]}}